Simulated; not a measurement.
{"formula": "SrAl2O4", "space_group": "P6_3", "property": "point defect", "of": {"defect": "Cl on O's site", "site": ["O", "6c", 0.2081, 0.418, 0.8214]}, "method": {"name": "DD-RSH-CAM supercell at one k-point, with the atoms held where r²SCAN left them after a search in PBEsol, and corrected for its size", "program": "VASP 6.6.1, with our DFT code for the band gap and the permittivities, and pydefect 0.10.1 for the correction", "known_error": "Seventeen donors' levels were 0.19 eV from measured ones on average, but the six deeper than 0.1 eV were 0.4 off and the worst 1.7."}, "notes": ["In our tests on nine oxides of Zn, Cd or main-group metals, DD-RSH-CAM's gap was always wider than the measured one, by 0.7 eV on average. So this gap may be too wide, and levels may lie nearer one edge or both than is given.", "The remaining notes are on the crystal's structure and ground state.", "A real form can lie above another if it is made at high pressure or temperature. DFT can also misrank two forms, as r²SCAN puts rutile above anatase, and hcp Co above bcc.", "The gap in r²SCAN is typically 20 to 30% too narrow, by our tests."], "caution": "Some of these results are doubtful; see the notes after them.", "values": {"host_band_gap_eV": 8.18, "stable_charges": [1, -1], "transition_levels": [{"charges": "+1/-1", "above_valence_band_eV": 6.59, "below_conduction_band_eV": 1.6}]}, "structure": {"cell": {"a": 8.905, "c": 8.401}, "sites": [["Sr", "2a", 0, 0, 0], ["Sr", "2b", "1/3", "2/3", 0.0163], ["Sr", "2b", "1/3", "2/3", 0.478], ["Al", "6c", 0.016, 0.3391, 0.3122], ["Al", "6c", 0.0201, 0.3364, 0.7045], ["O", "6c", 0.0935, 0.5514, 0.2397], ["O", "6c", 0.0948, 0.3677, 0.5079], ["O", "6c", 0.1113, 0.231, 0.2202], ["O", "6c", 0.2081, 0.418, 0.8214]], "relaxed_in": "r²SCAN", "starting_structure": "a calculated one from the Materials Project"}, "ground_state": {"method": "r²SCAN", "program": "our DFT code", "energy_above_hull_meV_per_atom": 7, "magnetic_order": "none"}, "notes_on_the_results": {"notes": ["Charges from +1 to −1 were calculated, in a supercell of 126 atoms whose images lie 12.2 Å apart. There, at one mean-value k-point, away from Γ, VASP relaxed ten defect structures with PBEsol, and then, with r²SCAN, the best at each charge that the defect held. A relaxation stops, often at its first step in the second functional, once it is predicted to gain under 4 meV more in the first or 8 meV in the second, and that gain is counted. One that runs out of steps may have up to 50 meV left. The size correction (after Kumagai and Oba) uses a static permittivity of 10.0 to 10.1 by axis. Of three sites it is on the one that is lowest at a charge of +1, by 0.16 and 0.29 eV in PBEsol. Its other charges were started only there, and on another site its levels may differ. Of the four sites that O has, only three were calculated.", "VASP then ran DD-RSH-CAM on three of the defect's structures and on the perfect cell, with the atoms held. Those are the states that were stable in r²SCAN or might become so, and the hybrid hasn't tested any other charge. The valence-band top is the perfect cell's highest level, moved by r²SCAN's step from its k-point to the true top, and the gap of 8.2 eV is DD-RSH-CAM's by our DFT code. DD-RSH-CAM's share of exact exchange falls from 100% at short range to 36% at long range, which is the inverse of the crystal's electronic permittivity, and is half way between at 0.4 Å.", "As the Fermi level rises through the gap, the defect's charge goes from +1 to −1. (+1/−1) lies 6.59 eV above the valence-band top and 1.60 eV below the conduction-band bottom. It takes more than one electron at once (negative U), and there the charge 0 lies 0.71 eV higher.", "Counting from the valence-band top, the study from r²SCAN's energies, in HSE06's gap of 5.8 eV, has (+1/−1) at 4.81 eV. That puts (+1/−1) 1.02 eV below HSE06's conduction-band bottom.", "At a charge of +1, it has 2 Al at 2.25 to 2.30 Å and 1 Sr at 2.91 Å, where O had 2 Al at 1.75 Å and 1 Sr at 2.52 Å, and lies 0.5 Å off the site. At a charge of −1, it has 2 Al at 2.59 Å, 7 O at 2.81 to 3.06 Å and 3 Sr at 2.98 Å, where O had 2 Al at 1.75 Å, 1 Sr at 2.52 Å and 2 O at 2.91 to 2.96 Å (of which 1 Al is now 3.39 Å away), and lies 2.3 Å off the site.", "At a charge of −1 the extra electrons spread widely from each of the search's usual starting structures that settled in PBEsol, whose conduction band lies too low. So two distorted starting structures were relaxed again at a k-point where that band lies 0.61 eV higher. The lowest structure that kept those electrons localised was relaxed in r²SCAN at the usual k-point, and kept them there too.", "At a charge of −1 it has moved so far that it is really an interstitial beside a vacancy. Only the nearest neighbours are listed, so longer bonds may be left out.", "The remaining notes are on the crystal's structure and ground state.", "The crystal lies 7 meV per atom above another structure of this formula, a measured one (COD 2002284) in space group P2_1."]}, "run_times": {"this_property": ["Our DFT code, r²SCAN DFPT permittivity and Born charges with their ground state (42 atoms, 3×3×3 k-mesh, further k-points of its own for the field's response): 41 s on 16 vCPUs (AMD EPYC).", "Our DFT code, RPA@r²SCAN dielectric matrix at one q-point with its ground state (42 atoms, 1 k-point, 2,407 empty bands, 100 eV screening cutoff): 89 s on 16 vCPUs (AMD EPYC).", "Our DFT code, DD-RSH-CAM single point (42 atoms, 3×3×3 k-mesh): 4.0 min on 16 vCPUs (AMD EPYC).", "Our DFT code, r²SCAN single point (42 atoms, 3×3×3 k-mesh): 24 s on 4 vCPUs (AMD EPYC).", "Our DFT code, HSE06 single point (42 atoms, 3×3×3 k-mesh): 2.6 min on 16 vCPUs (AMD EPYC).", "Our DFT code, r²SCAN single point with band energies (42 atoms, 4×4×4 k-mesh, bands at 4 k-points): 15 s on 16 vCPUs (AMD EPYC).", "Our DFT code, r²SCAN DFPT Γ-point phonons, permittivity and Born charges with their ground state (42 atoms, 3×3×3 k-mesh, further k-points of its own for the field's response): 3.4 min on 16 vCPUs (AMD EPYC).", "pydefect, finite-size charge corrections, 12 runs: 2 to 3 s each on 4 vCPUs (AMD EPYC), summing to 30 s.", "Its runs, timed or not, include those on the perfect crystal, and the semilocal search for the defect's structures."]}}